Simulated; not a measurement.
{"material": "monolayer WSi₂N₄ on AuIn₂(111)", "family": "contacts to monolayer semiconductors", "design": {"channel": "WSi2N4", "contact": "AuIn2", "face": null}, "system": "monolayer WSi₂N₄ on AuIn₂(111)", "channel": "WSi₂N₄", "contact": "AuIn₂", "contact_structure": "fluorite", "contact_face": "(111)", "method": "One unstrained sheet on a slab of the contact, relaxed in r²SCAN+rVV10 by our DFT code, with 0.1 eV of Gaussian smearing, from a structure that the learned potential PET-MAD had chosen and relaxed. The free sheet's HSE06 band edges, with spin–orbit shifts from r²SCAN in VASP, are placed by the electrostatic potential at the sheet's innermost atoms. The values are the cells' weighted mean.", "check_against_measurements": {"summary": "Against published spectra of 18 monolayers on clean conductors (such as those of Bruix et al.), hole barriers were 0.20 eV off (root mean square, and 0.64 at worst), and the change from one channel to another 0.13 eV off, while three monolayer transistors' electron barriers (Xing et al. and Liu et al.) were 0.16 to 0.63 eV under the calculated ones. The change from one contact to another is much less sure: in those spectra it was 0.23 eV off, no better than predicting no change (0.20), and in devices, mostly of thicker flakes that were calculated as one sheet, it was 0.34 eV off against 0.42, a gain that rests on one laboratory's series, with only 5 of 14 large calculated changes measured at half their size or more. One more measured contact gave no result, as its relaxation didn't settle. A later comparison, with one spectrum each of MoSSe, WSSe, PtTe₂, phosphorene, arsenene and PbI₂ (such as that of Sakano et al.), was worse: their hole barriers were 0.38 eV off (0.73 for phosphorene), and a change of channel 0.41 eV, against 0.73 for predicting none. Beyond those, only the dichalcogenides of Mo and W, PtSe₂, InSe and GaSe were compared. The other properties, the metallic compounds and most of the other contacts weren't.", "properties": {"electron barrier": {"bar": "missed, with an error of 0.23 eV in a change of contact in spectra, against 0.20 for predicting no change, though it met the bar in devices and, over all the spectra, for a change of channel", "least_change_taken_as_resolved": "0.45 eV"}, "hole barrier": {"bar": "missed, with an error of 0.23 eV in a change of contact in spectra, against 0.20 for predicting no change, though it met the bar in devices and, over all the spectra, for a change of channel", "least_change_taken_as_resolved": "0.45 eV"}}, "failed": {"a barrier's change between two contacts, against spectra": "an error in a change of 0.23 eV, against a bar of 0.40 and 0.20 for predicting no change, though it beat that against devices"}}, "limits": "This is an ideal, clean and static contact to an undoped sheet, unlike a metal that is evaporated straight onto one. The free sheet's edges are moved rigidly, which leaves out the contact's screening of the gap and the mixing of their states. Barriers read from transistors can be far lower. Only pure Fe, Co and Ni have spin, and no charge density wave is looked for, though a contact's free top layer can relax into one. The sheet can shift one thin slab's work function by up to about 0.3 eV.", "definitions": "The electron barrier is the sheet's conduction edge less the Fermi level, and the hole barrier the Fermi level less its valence edge. The spacing is between the two facing planes of atoms. The work of separation parts the two without letting either relax.", "free_sheet": {"structure": "MoSi₂N₄ type (α₁)", "lattice_A": [2.892, 2.892], "ionisation_energy_eV": 5.548, "electron_affinity_eV": 2.854}, "values": {"electron_barrier_eV": 0.862, "hole_barrier_eV": 1.832, "work_function_of_slab_underside_eV": 4.122, "vacuum_level_change_on_adding_sheet_eV": -0.405, "rigid_work_of_separation_J_per_m2": 0.293, "spacing_between_outer_planes_A": 3.325}, "cells": [{"contact_thickness": "9 planes", "contact_strains": [-0.043, -0.043], "area_A2": 50.7, "weight": 0.5, "values": {"electron_barrier_eV": 0.82, "hole_barrier_eV": 1.874, "work_function_of_slab_underside_eV": 4.083, "vacuum_level_change_on_adding_sheet_eV": -0.408, "rigid_work_of_separation_J_per_m2": 0.292, "spacing_between_outer_planes_A": 3.321}, "largest_force_eV_per_A": 0.005, "structure_from_learned_potential": {"cell_A": [[-1.446, 7.513, 0.0], [-5.784, -5.009, 0.0], [0.0, 0.0, 34.272]], "symbols": ["W", "N", "Si", "N", "N", "Si", "N", "W", "N", "Si", "N", "N", "Si", "N", "W", "N", "Si", "N", "N", "Si", "N", "W", "N", "Si", "N", "N", "Si", "N", "W", "N", "Si", "N", "N", "Si", "N", "W", "N", "Si", "N", "N", "Si", "N", "W", "N", "Si", "N", "N", "Si", "N", "In", "In", "In", "Au", "Au", "Au", "In", "In", "In", "In", "In", "In", "Au", "Au", "Au", "In", "In", "In", "In", "In", "In", "Au", "Au", "Au", "In", "In", "In"], "positions_A": [[-8.711, 1.266, 23.767], [-8.712, 2.936, 25.037], [-8.713, 2.934, 26.765], [-7.266, 2.1, 27.272], [-8.711, 2.934, 22.494], [-8.715, 2.939, 20.778], [-7.264, 2.105, 20.244], [-10.157, 3.771, 23.771], [-10.158, 5.441, 25.039], [-10.159, 5.439, 26.766], [-8.712, 4.604, 27.272], [-10.157, 5.441, 22.503], [-10.155, 5.437, 20.792], [-8.713, 4.607, 20.266], [-7.266, 3.772, 23.768], [-7.267, 5.441, 25.038], [-7.267, 5.439, 26.764], [-5.82, 4.604, 27.272], [-7.266, 5.442, 22.493], [-7.264, 5.44, 20.776], [-5.818, 4.606, 20.26], [-8.711, 6.276, 23.769], [-8.712, 7.945, 25.036], [-8.713, 7.943, 26.764], [-7.267, 7.109, 27.272], [-8.71, 7.948, 22.489], [-8.708, 7.941, 20.771], [-7.259, 7.111, 20.256], [-4.374, 3.771, 23.77], [-4.374, 5.44, 25.037], [-4.375, 5.439, 26.764], [-2.928, 4.605, 27.272], [-4.372, 5.439, 22.494], [-4.373, 5.438, 20.776], [-2.926, 4.599, 20.26], [-5.82, 6.275, 23.769], [-5.821, 7.945, 25.038], [-5.821, 7.943, 26.765], [-4.374, 7.109, 27.272], [-5.819, 7.946, 22.499], [-5.818, 7.948, 20.786], [-4.376, 7.11, 20.261], [-7.266, 8.78, 23.769], [-7.267, 10.45, 25.038], [-7.267, 10.448, 26.765], [-5.821, 9.613, 27.272], [-7.27, 10.449, 22.495], [-7.259, 10.453, 20.78], [-5.816, 9.616, 20.273], [-0.002, -0.018, 17.342], [-2.893, 3.359, 17.299], [-4.34, -0.84, 17.351], [-4.822, 1.665, 16.262], [-6.259, -2.512, 16.27], [-1.929, -1.659, 16.242], [-2.41, 0.835, 15.08], [-3.856, -3.339, 15.08], [-6.748, 0.0, 15.08], [-4.82, 1.67, 13.277], [-0.482, 2.504, 13.277], [-1.928, -1.67, 13.277], [-2.41, 0.835, 12.149], [-3.856, -3.339, 12.149], [-6.748, 0.0, 12.149], [0.0, 0.0, 11.02], [-2.892, 3.339, 11.02], [-4.338, -0.835, 11.02], [-2.41, 0.835, 9.223], [-5.302, 4.174, 9.223], [-0.964, 5.009, 9.223], [0.0, 0.0, 8.026], [-2.892, 3.339, 8.026], [-4.338, -0.835, 8.026], [-4.82, 1.67, 7.0], [-0.482, 2.504, 7.0], [-1.928, -1.67, 7.0]]}, "structure_after_dft": {"cell_A": [[-1.446, 7.513, 0.0], [-5.784, -5.009, 0.0], [0.0, 0.0, 34.272]], "symbols": ["W", "N", "Si", "N", "N", "Si", "N", "W", "N", "Si", "N", "N", "Si", "N", "W", "N", "Si", "N", "N", "Si", "N", "W", "N", "Si", "N", "N", "Si", "N", "W", "N", "Si", "N", "N", "Si", "N", "W", "N", "Si", "N", "N", "Si", "N", "W", "N", "Si", "N", "N", "Si", "N", "In", "In", "In", "Au", "Au", "Au", "In", "In", "In", "In", "In", "In", "Au", "Au", "Au", "In", "In", "In", "In", "In", "In", "Au", "Au", "Au", "In", "In", "In"], "positions_A": [[-8.717, 1.262, 23.853], [-8.716, 2.931, 25.104], [-8.716, 2.931, 26.838], [-7.271, 2.097, 27.332], [-8.717, 2.93, 22.602], [-8.719, 2.932, 20.869], [-7.271, 2.097, 20.376], [-10.163, 3.766, 23.853], [-10.162, 5.436, 25.104], [-10.162, 5.436, 26.838], [-8.716, 4.601, 27.332], [-10.162, 5.436, 22.604], [-10.162, 5.434, 20.872], [-8.718, 4.6, 20.379], [-7.271, 3.766, 23.853], [-7.27, 5.436, 25.104], [-7.271, 5.436, 26.838], [-5.825, 4.601, 27.332], [-7.27, 5.436, 22.6], [-7.271, 5.435, 20.864], [-5.824, 4.601, 20.373], [-8.716, 6.271, 23.853], [-8.716, 7.94, 25.104], [-8.717, 7.94, 26.838], [-7.271, 7.105, 27.332], [-8.716, 7.941, 22.602], [-8.716, 7.939, 20.868], [-7.271, 7.106, 20.374], [-4.379, 3.766, 23.853], [-4.379, 5.436, 25.104], [-4.379, 5.436, 26.838], [-2.933, 4.601, 27.332], [-4.379, 5.436, 22.601], [-4.379, 5.436, 20.866], [-2.932, 4.6, 20.379], [-5.825, 6.27, 23.852], [-5.825, 7.94, 25.104], [-5.825, 7.94, 26.838], [-4.379, 7.105, 27.332], [-5.825, 7.94, 22.602], [-5.826, 7.942, 20.868], [-4.38, 7.106, 20.376], [-7.271, 8.775, 23.853], [-7.271, 10.445, 25.104], [-7.271, 10.445, 26.838], [-5.825, 9.61, 27.332], [-7.272, 10.445, 22.602], [-7.268, 10.446, 20.869], [-5.824, 9.611, 20.382], [0.0, -0.002, 17.052], [-2.892, 3.342, 17.055], [-4.338, -0.836, 17.061], [-4.819, 1.668, 15.989], [-6.265, -2.504, 15.988], [-1.929, -1.669, 15.986], [-2.41, 0.835, 14.852], [-3.856, -3.339, 14.852], [-6.748, 0.0, 14.852], [-4.82, 1.67, 13.077], [-0.482, 2.504, 13.077], [-1.928, -1.67, 13.077], [-2.41, 0.835, 11.968], [-3.856, -3.339, 11.968], [-6.748, 0.0, 11.968], [0.0, 0.0, 10.869], [-2.892, 3.339, 10.869], [-4.338, -0.835, 10.869], [-2.41, 0.835, 9.088], [-5.302, 4.174, 9.088], [-0.964, 5.009, 9.088], [0.0, 0.0, 7.956], [-2.892, 3.339, 7.956], [-4.338, -0.835, 7.956], [-4.82, 1.67, 6.85], [-0.482, 2.504, 6.85], [-1.928, -1.67, 6.85]]}}, {"contact_thickness": "12 planes", "contact_strains": [-0.043, -0.043], "area_A2": 50.7, "weight": 0.5, "values": {"electron_barrier_eV": 0.904, "hole_barrier_eV": 1.79, "work_function_of_slab_underside_eV": 4.161, "vacuum_level_change_on_adding_sheet_eV": -0.401, "rigid_work_of_separation_J_per_m2": 0.294, "spacing_between_outer_planes_A": 3.329}, "largest_force_eV_per_A": 0.009, "structure_from_learned_potential": {"cell_A": [[-1.446, 7.513, 0.0], [-5.784, -5.009, 0.0], [0.0, 0.0, 38.33]], "symbols": ["W", "N", "Si", "N", "N", "Si", "N", "W", "N", "Si", "N", "N", "Si", "N", "W", "N", "Si", "N", "N", "Si", "N", "W", "N", "Si", "N", "N", "Si", "N", "W", "N", "Si", "N", "N", "Si", "N", "W", "N", "Si", "N", "N", "Si", "N", "W", "N", "Si", "N", "N", "Si", "N", "In", "In", "In", "Au", "Au", "Au", "In", "In", "In", "In", "In", "In", "Au", "Au", "Au", "In", "In", "In", "In", "In", "In", "Au", "Au", "Au", "In", "In", "In", "In", "In", "In", "Au", "Au", "Au", "In", "In", "In"], "positions_A": [[-8.704, 1.269, 27.825], [-8.705, 2.938, 29.095], [-8.705, 2.936, 30.822], [-7.259, 2.102, 31.33], [-8.703, 2.936, 26.552], [-8.707, 2.942, 24.837], [-7.256, 2.108, 24.303], [-10.15, 3.774, 27.829], [-10.15, 5.443, 29.097], [-10.151, 5.441, 30.824], [-8.705, 4.606, 31.33], [-10.149, 5.444, 26.561], [-10.147, 5.44, 24.85], [-8.704, 4.609, 24.325], [-7.258, 3.775, 27.826], [-7.259, 5.443, 29.095], [-7.26, 5.441, 30.823], [-5.813, 4.607, 31.33], [-7.258, 5.445, 26.552], [-7.256, 5.443, 24.834], [-5.81, 4.609, 24.318], [-8.703, 6.279, 27.827], [-8.705, 7.948, 29.094], [-8.705, 7.946, 30.822], [-7.259, 7.111, 31.33], [-8.702, 7.951, 26.547], [-8.7, 7.943, 24.829], [-7.251, 7.114, 24.314], [-4.367, 3.774, 27.828], [-4.367, 5.443, 29.095], [-4.367, 5.441, 30.822], [-2.921, 4.607, 31.33], [-4.364, 5.442, 26.552], [-4.365, 5.441, 24.834], [-2.918, 4.602, 24.318], [-5.812, 6.278, 27.827], [-5.813, 7.948, 29.096], [-5.814, 7.946, 30.823], [-4.367, 7.111, 31.33], [-5.811, 7.948, 26.558], [-5.81, 7.951, 24.844], [-4.368, 7.112, 24.32], [-7.258, 8.783, 27.827], [-7.259, 10.452, 29.096], [-7.26, 10.45, 30.823], [-5.813, 9.616, 31.33], [-7.262, 10.452, 26.553], [-7.25, 10.456, 24.839], [-5.807, 9.619, 24.331], [-0.0, -0.018, 21.4], [-2.892, 3.36, 21.356], [-4.34, -0.839, 21.408], [-4.821, 1.665, 20.321], [-6.258, -2.512, 20.33], [-1.928, -1.658, 20.301], [-2.41, 0.835, 19.134], [-3.856, -3.339, 19.134], [-6.748, 0.0, 19.134], [-4.82, 1.67, 17.324], [-0.482, 2.504, 17.324], [-1.928, -1.67, 17.324], [-2.41, 0.835, 16.201], [-3.856, -3.339, 16.201], [-6.748, 0.0, 16.201], [0.0, 0.0, 15.077], [-2.892, 3.339, 15.077], [-4.338, -0.835, 15.077], [-2.41, 0.835, 13.284], [-5.302, 4.174, 13.284], [-0.964, 5.009, 13.284], [0.0, 0.0, 12.16], [-2.892, 3.339, 12.16], [-4.338, -0.835, 12.16], [-4.82, 1.67, 11.029], [-0.482, 2.504, 11.029], [-1.928, -1.67, 11.029], [0.0, 0.0, 9.23], [-2.892, 3.339, 9.23], [-4.338, -0.835, 9.23], [-4.82, 1.67, 8.026], [-0.482, 2.504, 8.026], [-1.928, -1.67, 8.026], [-2.41, 0.835, 7.0], [-5.302, 4.174, 7.0], [-0.964, 5.009, 7.0]]}, "structure_after_dft": {"cell_A": [[-1.446, 7.513, 0.0], [-5.784, -5.009, 0.0], [0.0, 0.0, 38.33]], "symbols": ["W", "N", "Si", "N", "N", "Si", "N", "W", "N", "Si", "N", "N", "Si", "N", "W", "N", "Si", "N", "N", "Si", "N", "W", "N", "Si", "N", "N", "Si", "N", "W", "N", "Si", "N", "N", "Si", "N", "W", "N", "Si", "N", "N", "Si", "N", "W", "N", "Si", "N", "N", "Si", "N", "In", "In", "In", "Au", "Au", "Au", "In", "In", "In", "In", "In", "In", "Au", "Au", "Au", "In", "In", "In", "In", "In", "In", "Au", "Au", "Au", "In", "In", "In", "In", "In", "In", "Au", "Au", "Au", "In", "In", "In"], "positions_A": [[-8.707, 1.267, 27.934], [-8.707, 2.936, 29.185], [-8.707, 2.937, 30.919], [-7.261, 2.102, 31.413], [-8.707, 2.936, 26.684], [-8.709, 2.938, 24.95], [-7.261, 2.102, 24.457], [-10.153, 3.771, 27.934], [-10.152, 5.441, 29.185], [-10.153, 5.441, 30.919], [-8.707, 4.606, 31.413], [-10.152, 5.441, 26.685], [-10.152, 5.44, 24.952], [-8.708, 4.605, 24.46], [-7.261, 3.772, 27.934], [-7.261, 5.441, 29.185], [-7.261, 5.441, 30.919], [-5.815, 4.606, 31.413], [-7.26, 5.441, 26.681], [-7.261, 5.44, 24.945], [-5.814, 4.606, 24.454], [-8.706, 6.276, 27.934], [-8.706, 7.945, 29.185], [-8.707, 7.945, 30.919], [-7.261, 7.111, 31.413], [-8.706, 7.946, 26.683], [-8.706, 7.944, 24.95], [-7.261, 7.111, 24.456], [-4.369, 3.772, 27.934], [-4.369, 5.441, 29.185], [-4.369, 5.441, 30.919], [-2.923, 4.606, 31.413], [-4.369, 5.441, 26.682], [-4.369, 5.441, 24.947], [-2.922, 4.606, 24.46], [-5.815, 6.276, 27.933], [-5.815, 7.945, 29.185], [-5.815, 7.945, 30.919], [-4.369, 7.111, 31.413], [-5.815, 7.945, 26.683], [-5.816, 7.947, 24.949], [-4.37, 7.112, 24.458], [-7.261, 8.78, 27.934], [-7.261, 10.45, 29.185], [-7.261, 10.45, 30.919], [-5.815, 9.615, 31.413], [-7.262, 10.45, 26.683], [-7.258, 10.451, 24.95], [-5.814, 9.616, 24.462], [0.0, -0.002, 21.124], [-2.892, 3.342, 21.128], [-4.338, -0.836, 21.134], [-4.82, 1.668, 20.044], [-6.266, -2.504, 20.043], [-1.928, -1.669, 20.042], [-2.41, 0.835, 18.897], [-3.856, -3.339, 18.897], [-6.748, 0.0, 18.897], [-4.82, 1.67, 17.122], [-0.482, 2.504, 17.122], [-1.928, -1.67, 17.122], [-2.41, 0.835, 16.001], [-3.856, -3.339, 16.001], [-6.748, 0.0, 16.001], [0.0, 0.0, 14.915], [-2.892, 3.339, 14.915], [-4.338, -0.835, 14.915], [-2.41, 0.835, 13.124], [-5.302, 4.174, 13.124], [-0.964, 5.009, 13.124], [0.0, 0.0, 12.033], [-2.892, 3.339, 12.033], [-4.338, -0.835, 12.033], [-4.82, 1.67, 10.918], [-0.482, 2.504, 10.918], [-1.928, -1.67, 10.918], [0.0, 0.0, 9.139], [-2.892, 3.339, 9.139], [-4.338, -0.835, 9.139], [-4.82, 1.67, 7.998], [-0.482, 2.504, 7.998], [-1.928, -1.67, 7.998], [-2.41, 0.835, 6.88], [-5.302, 4.174, 6.88], [-0.964, 5.009, 6.88]]}}], "run_times": ["starting structure from the learned potential PET-MAD, 2 runs (76 to 85 atoms): 48 to 57 s each on 16 vCPUs (AMD EPYC).", "r²SCAN+rVV10 relaxation in our DFT code, 2 runs (76 to 85 atoms): 490 to 783 s each on 16 vCPUs (AMD EPYC).", "r²SCAN+rVV10 single point in our DFT code, 2 runs (76 to 85 atoms): 113 to 252 s each on 60 vCPUs (AMD EPYC, Intel Xeon).", "r²SCAN+rVV10 single points on the whole and its two parts in our DFT code, 2 runs (76 to 85 atoms): 243 to 300 s each on 16 vCPUs (AMD EPYC, Intel Xeon)."]}